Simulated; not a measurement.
{"formula": "Tl2CuRhBr6", "space_group": "Fm-3m", "property": "refractive index and optical absorption", "method": {"name": "r²SCAN+rVV10 by independent particles, moved to HSE06's gap, without excitons, local fields, phonons or spin–orbit coupling", "program": "dft"}, "notes": ["The onsets share the error of HSE06's gap. In our tests on 13 compounds of Ru, Rh or Os without moments, to which it gave under 2.3 eV, HSE06's gap was always wider than the measured one, by 0.35 eV on average.", "In our tests on five halides of Tl or Pb, HSE06's gap with the coupling was 0.4 to 1.0 eV narrower than the measured one.", "The remaining notes are on the crystal's structure and ground state.", "r²SCAN binds monovalent Cu in halides too weakly against divalent Cu and the metal, by 0.3 to 0.5 eV for each Cu atom in our tests against measurement. So it makes the real CuCl, CuBr and CuI unstable, and halides with less Cu too stable.", "r²SCAN+rVV10 puts Cu's and Ag's filled d levels too high, so such a compound's gap is typically 1 to 2 eV too narrow, and can close."], "caution": "Some of these results are doubtful; see the notes after them.", "values": {"refractive_index_at_long_wavelengths": 2.85, "electronic_permittivity": 8.11, "refractive_index_at_589_nm": 4.4, "abbe_number": null, "onset_of_direct_absorption_at_1_per_μm_eV": 1.9, "onset_above_band_gap_eV": 0.87, "onset_of_direct_absorption_at_10_per_μm_eV": 2.11, "direct_absorption_at_589_nm_per_μm": 9.1, "efficiency_of_an_ideal_solar_cell_0.5_μm_thick_by_direct_absorption_percent": 13.2}, "structure": {"cell": {"a": 10.162}, "sites": [["Tl", "8c", 0.25, 0.25, 0.25], ["Cu", "4a", 0, 0, 0], ["Rh", "4b", 0.5, 0.5, 0.5], ["Br", "24e", 0.2533, 0, 0]], "relaxed_in": "r²SCAN+rVV10", "starting_structure": "a calculated one from the Open Quantum Materials Database"}, "ground_state": {"method": "r²SCAN+rVV10", "program": "dft", "energy_above_hull_meV_per_atom": 46, "magnetic_order": "none"}, "notes_on_the_results": {"notes": ["The shift to HSE06's gap, of 0.99 eV, is probably set by d or f levels. It would then be false for the other transitions, and this spectrum far from the real one.", "Every transition is moved up by 0.99 eV, which makes the least direct gap 1.40 eV, as in HSE06. The band gap in HSE06 is 1.04 eV, and without phonons nothing is absorbed between the two.", "The transition across r²SCAN+rVV10's least direct gap, at X, is forbidden or nearly so: its Kane energy 2|p|²/m is under 0.01 eV. The first transition at that point whose mean Kane energy is 1 eV or more lies 1.13 eV higher.", "Direct absorption that is under 1 per μm, but can still matter in a thick piece, begins at the least direct gap of 1.40 eV.", "Up to 8 eV, the mean ε₂, smoothed by 0.1 eV, has peaks of 22 at 2.5 eV, 6.7 at 6.4 eV and 5.5 at 7.8 eV.", "Light of 589 nm lies above the direct gap, so the index there is the real part of a complex one, which we haven't tested and which can change fast with the wavelength. The index doesn't rise from 656 nm to 486, where it is 3.66 and 3.46, so it has no Abbe number.", "Sunlight (AM1.5G) offers 46.3 mA/cm² above the band gap of 1.04 eV, of which a film 500 nm thick on a mirror, with no reflection at its front, absorbs 19.9 by direct transitions. With only the radiative loss of a perfect absorber with that gap, a film's efficiency would be 13.2%. With so indirect a gap a real film also absorbs with a phonon's help, as silicon does, and could be far more efficient. That is as uncertain as the absorption near the edge.", "The shift exceeds the gap that it corrects, so the strength of the absorption near the edge is uncertain. If p, d or f levels of Tl form a band edge, spin–orbit coupling mixes them, which can brighten a weak or forbidden transition, though not one that parity forbids.", "Spin–orbit coupling, which is left out, narrows the least direct gap by 0.11 eV, and may move the onsets by as much."], "on_the_method": {"known_error": "In our test on pyrite, in which so large a shift was set by d levels, this method put the edge of absorption over 1 eV too high."}}, "run_times": {"this_property": ["HSE06 single point (10 atoms, 4×4×4 k-mesh): 22 s on 16 vCPUs (Intel Xeon).", "r²SCAN+rVV10 single point with independent-particle optics (10 atoms, 5×5×5 k-mesh, 105 bands, k·p interpolation between the k-points): 52 s on 4 vCPUs (Intel Xeon).", "r²SCAN+rVV10 single point with independent-particle optics (10 atoms, 5×5×5 k-mesh, 1 k-point for the optics, 19 empty bands): 37 s on 4 vCPUs (Intel Xeon).", "Together these used 12 vCPU-minutes."]}}